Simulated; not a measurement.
{"formula": "La4AgSe2S", "space_group": "P2/m", "property": "electric field gradients and quadrupole couplings", "method": {"name": "r²SCAN+rVV10", "program": "dft", "known_error": "In our tests on 74 crystals, 83 quadrupole couplings of various elements lay typically 10% from the measured ones, and within 25% four times in five, though small ones can be far off."}, "notes": ["The gradients are for atoms at rest. Vzz is the tensor's principal value of largest size. A coupling is the size of eQVzz/h, for the isotope's tabulated quadrupole moment Q (Stone, IAEA, INDC(NDS)-0833, 2021). A site's number counts its element's sites in the structure's order."], "caution": "Some of these results are doubtful; see the notes after them.", "values": {"sites": {"Ag": {"Vzz_1e21_V_per_m2": -6.29, "asymmetry": 0.22}, "La1": {"Vzz_1e21_V_per_m2": -2.89, "asymmetry": 0.02, "Vzz_axis": "along its bonds to Ag and Se", "isotope": "139La", "quadrupole_coupling_size_MHz": 14.4, "highest_NQR_line_MHz": 3.08}, "La2": {"Vzz_1e21_V_per_m2": -1.74, "asymmetry": 0.53, "Vzz_axis": "at 46° to its shortest bond (to Se)", "isotope": "139La", "quadrupole_coupling_size_MHz": 8.69, "highest_NQR_line_MHz": 1.81}, "Se1": {"Vzz_1e21_V_per_m2": 1.2, "asymmetry": 0.6}, "Se2": {"Vzz_1e21_V_per_m2": -1.51, "asymmetry": 0.37}, "S": {"Vzz_1e21_V_per_m2": -0.65, "asymmetry": 0.97, "isotope": "33S", "quadrupole_coupling_size_MHz": 1.1, "highest_NQR_line_MHz": 0.628}}}, "structure": {"cell": {"a": 7.482, "b": 4.268, "c": 7.463, "beta": 109.72}, "sites": [["Ag", "1a", 0, 0, 0], ["La", "2m", 0.2457, 0, 0.7367], ["La", "2n", 0.2508, 0.5, 0.2578], ["Se", "1e", 0.5, 0.5, 0], ["Se", "1g", 0.5, 0, 0.5], ["S", "1f", 0, 0.5, 0.5]], "relaxed_in": "r²SCAN+rVV10", "starting_structure": "a calculated one from the Alexandria database"}, "ground_state": {"method": "r²SCAN+rVV10", "program": "dft", "energy_above_hull_meV_per_atom": 67, "magnetic_order": "none"}, "notes_on_the_results": {"notes": ["At Ag, Se1, Se2 and S, a coarser mesh of k-points may change the gradient by up to a quarter, or by 0.04 × 10²¹ V/m² where it is small.", "Where the asymmetry is near 1, Vzz's sign and axis say little."]}, "run_times": {"this_property": ["r²SCAN+rVV10 single point with electric field gradients, 2 runs (8 atoms): 22 s (864 k-points) and 35 s (1,760 k-points) on 16 vCPUs (AMD EPYC)."]}}